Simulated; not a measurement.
{"formula": "AgZn2AlSe4", "space_group": "I-42m", "property": "Raman spectrum", "method": {"name": "harmonic modes at Γ, from force constants, Born charges and Raman tensors by perturbation theory in r²SCAN, with Placzek's formula for a powder's areas at 532 nm and 300 K, off resonance", "program": "The DFT code, with our own scripts for the modes, their symmetries and their areas", "known_error": "In our tests on 40 insulators, half of 110 measured Raman lines were met within 1.4%, and nine in ten within 7%; the line of largest area was the one that is measured strongest in 8 of 10 crystals (whose spectra we took from memory), and no efficiency was set against a measured one."}, "notes": ["Strongest means of largest area. Widths aren't calculated, and a narrow line may stand taller.", "Only a few kinds of bond are examined in naming a mode's motion, so it may also stretch others.", "The remaining notes are on the crystal's structure and ground state.", "r²SCAN puts Cu's and Ag's filled d levels too high, so such a compound's gap is typically 0.6 to 1.1 eV too narrow, and can close."], "caution": "Some of these results are doubtful; see the notes after them.", "values": {"lines_allowed_by_symmetry": 14, "strongest_line_cm-1": 169, "strongest_line_percent_of_area": 41, "strongest_line_efficiency_1e-9_per_cm_per_sr": 390, "total_efficiency_1e-9_per_cm_per_sr": 950, "lines": [{"frequency_cm-1": 46, "symmetry": "E", "area_percent_of_strongest": null, "kinetic_energy_and_motion": "Ag 45%, Se 32%, Zn 23%"}, {"frequency_cm-1": 66, "symmetry": "B2", "area_percent_of_strongest": 33, "kinetic_energy_and_motion": "Ag 65%, Se 23%"}, {"frequency_cm-1": 77, "symmetry": "B1", "area_percent_of_strongest": 3, "kinetic_energy_and_motion": "Zn 74%, Se 26%"}, {"frequency_cm-1": 102, "symmetry": "E", "area_percent_of_strongest": "<1", "kinetic_energy_and_motion": "Se 46%, Zn 43%"}, {"frequency_cm-1": 146, "symmetry": "E", "area_percent_of_strongest": 48, "kinetic_energy_and_motion": "Se 42%, Ag 34%, Zn 22%"}, {"frequency_cm-1": 169, "symmetry": "A1", "area_percent_of_strongest": 100, "kinetic_energy_and_motion": "Se 100%"}, {"frequency_cm-1": 172, "symmetry": "B2", "area_percent_of_strongest": 10, "kinetic_energy_and_motion": "Se 79%, Ag 16%"}, {"frequency_cm-1": 192, "symmetry": "B2", "area_percent_of_strongest": 1, "kinetic_energy_and_motion": "Zn 70%, Se 28%; stretches Zn–Se"}, {"frequency_cm-1": 194, "symmetry": "E", "area_percent_of_strongest": 3, "kinetic_energy_and_motion": "Zn 50%, Se 48%; stretches Zn–Se"}, {"frequency_cm-1": 204, "symmetry": "E", "area_percent_of_strongest": 3, "kinetic_energy_and_motion": "Se 60%, Zn 39%; stretches Zn–Se"}, {"frequency_cm-1": 206, "symmetry": "B1", "area_percent_of_strongest": "<1", "kinetic_energy_and_motion": "Se 74%, Zn 26%; stretches Zn–Se"}, {"frequency_cm-1": 207, "symmetry": "A1", "area_percent_of_strongest": 42, "kinetic_energy_and_motion": "Se 100%"}, {"frequency_cm-1": 348, "symmetry": "E", "area_percent_of_strongest": "<1", "kinetic_energy_and_motion": "Al 82%, Se 18%; stretches Al–Se"}, {"frequency_cm-1": 361, "symmetry": "B2", "area_percent_of_strongest": "<1", "kinetic_energy_and_motion": "Al 83%, Se 16%; stretches Al–Se"}], "optical_modes_by_where_symmetry_allows_them": {"Raman": "2A1 + 2B1", "Raman and infrared": "4B2 + 6E", "neither Raman nor infrared": "A2"}, "mean_electronic_permittivity": 6.34}, "structure": {"cell": {"a": 5.813, "c": 11.202}, "sites": [["Ag", "2a", 0, 0, 0], ["Zn", "4d", 0, 0.5, 0.25], ["Al", "2b", 0, 0, 0.5], ["Se", "8i", 0.2328, 0.2328, 0.3714]], "relaxed_in": "r²SCAN", "starting_structure": "a calculated one, made by putting other elements into a structure from the Materials Project or the Crystallography Open Database and relaxing it with the learned potential PET-OMat"}, "ground_state": {"method": "r²SCAN", "program": "dft", "energy_above_hull_meV_per_atom": 10, "magnetic_order": "none"}, "notes_on_the_results": {"notes": ["Its lines under 50 cm⁻¹ aren't counted among the strongest, in the shares or in the efficiencies. They lie close to the laser's own line, and their areas go nearly as the inverse square of an unsure frequency. As calculated, and in percent of the strongest line above 50 cm⁻¹, the area is 12 at 46 cm⁻¹.", "In the vibration at 169 cm⁻¹, with the largest move of an atom taken as 0.1 Å, the first-order changes of length include +0.02 Å for Al–Se (2.40 Å long), +0.03 Å for Zn–Se (2.47 Å long) and −0.10 Å for Ag–Se (2.63 Å long).", "With a least direct gap of only 1.66 eV in r²SCAN, the Raman strengths are rough, and in our test a gap of 1.2 eV gave ZnO the wrong strongest line. They grow fast as a gap narrows, so any error in the gap shows in them, and a laser of 2.33 eV that is near the real gap, or above it, gives other strengths, by resonance.", "Polar modes are given at their transverse frequencies, with only the Raman area that is scattered within about 15 cm⁻¹ of those. Their longitudinal and oblique waves scatter at other frequencies, up to 384 cm⁻¹, and are left out of the lines, the total and the shares.", "A separate calculation of its harmonic spectrum, by frozen waves, found no imaginary mode at its own wavevectors."]}, "run_times": {"this_property": ["r²SCAN DFPT Γ-point phonons, permittivity and Born charges with their ground state (8 atoms, 75 k-points, 7×7×7 k-mesh for the density and further k-points of its own for the field's response): 45 s on 16 vCPUs (AMD EPYC).", "r²SCAN DFPT Raman tensors and χ⁽²⁾ with their ground state (8 atoms, 4×4×4 k-mesh, 8×8×8 k-mesh for the density and further k-points of its own for the field's response): 7.7 min on 16 vCPUs (AMD EPYC).", "Together these used 2.3 vCPU-hours."]}}